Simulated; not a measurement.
{"film": "Mo", "face": "Mo(110)", "precursor": "MoOCl3", "co_reactants": ["Zn(C2H5)2"], "about": "A calculated cycle of thermal atomic layer deposition (ALD), in growth on one face of the film itself, so it says nothing of nucleation on another material. Its values are calculated, and use a measurement only where they say so. The precursor and the process may never have been tried, and volatility wasn't calculated. * marks an adsorbed species, (g) a gas and (s) a solid. Formulas show which atoms are joined, and no multiple bonds.", "caveat": "In rev-vdW-DF2's tests of this slab with Cl, CO and an adatom, a finer k-mesh than the energies' moved an energy of adsorption by up to 0.03 eV (1.5%), a wider cell (where the site was the same) by 0.02 eV (0.8%), and more held layers by 0.02 eV (0.9%), where the percentages are of those energies' mean size.", "series": ["Thermal ALD on Mo(110) with Zn(C2H5)2, in which the metal's precursor changes", "Thermal ALD on Mo(110) from MoOCl3, in which the co-reactant changes", "Thermal ALD from MoOCl3 and Zn(C2H5)2, in which the film or its face changes"], "conditions": "MoOCl3 at 10 Pa for 2 s, then Zn(C2H5)2 at 100 Pa for 10 s, each followed by 5 s in vacuum. Single MoOCl3 units are in equilibrium with larger molecules, which are taken to land as such units with no barrier.", "method": {"slab": "The slab was cut from the crystal at rev-vdW-DF2's lattice (a = 3.149 Å), and is 6.7 Å thick, with its lowest 50% of atoms held.", "dft": "Plane-wave PAW DFT in our DFT code. Each adsorbed fragment and each step was calculated alone on a slab about 11 to 14 Å wide. Learned potentials proposed poses and paths, and rev-vdW-DF2 gave the structures and the adsorbates' harmonic vibrations. r²SCAN+rVV10, optB88-vdW and RPBE are single points on those. optB88-vdW is close kin to rev-vdW-DF2, so their agreement shows little. RPBE has no dispersion, and can leave a molecule unbound on those structures, which acts as a false barrier to its landing, so its kinetics means little for bulky precursors.", "network": "The steps were listed by rule: the loss of each ligand, the scissions of small fragments, chosen transfers of H and of ligands, and the ways to volatile products. A step outside that list may be faster. A metal complex or silane that any of our cycles doses is taken only in the pose in which it lands, even where a step makes it on the face. Some have a form that is lower by 0.2 to about 2 eV, so such a step can be far too slow. No step here joins C* to C2*, which can matter. The co-reactant by itself runs on all this cycle's steps, which depend on the precursor's ligands, so its own deposit, and whether growth counts as self-limited, can differ greatly between cycles on one face.", "rates": "Harmonic transition-state theory, on the adsorbates' own modes less a saddle's lowest, with those under 50 cm⁻¹ raised to that, and ideal gases with their full entropy. There's no tunnelling, and equivalent paths count once. Diffusion and a molecule's landing in its adsorbed state are assumed to have no barrier. An atom joins or leaves a solid, with no barrier, as a bare adatom. On a flat face a lone one usually lies well above the solid, so the last ligand may leave more easily at a real step or island. A metal atom can also do so with one of the face's O, as at a kink, and in a further run with one halogen. Either can give etching, which may or may not be real. Where DFT's layers of a compound film's own elements, or of Al or Zn, gather into islands, atoms also pass straight between those and the solids, which can speed etching as well as growth, though a step's values are a lone adatom's. Other atoms first have to leave theirs.", "simulation": "Our own mean-field rate equations, with 15 sites a nm² and nothing fitted to measurements, ran from the clean face for up to 100 cycles. Residues can go on building up for thousands, so even a growth that isn't marked as still changing may later fall, or stop. By-products never return, one with a metal, Si or B but no C or H leaves no faster than its vapour pressure in that functional allows (where it isn't also a reactant, and the calculated solids and 100 Pa of O2 can make it up; RPBE's is often many powers of ten above the others', and can give false etching), and the face keeps its structure. In a cycle, residues stay on top and block the face, and a solid that their chemical potentials favour is only noted. The precursor was also run by itself, on the steps that all its cycles on this face share, and once more with its metal's carbides, nitrides, oxides and phosphides free to grow and one atomic layer of the film within reach. Any carbon of its own can also become graphite, with no barrier, in a third such run, and in no other. In those three its own O, and its N except on a nitride, are crowded as its other fragments are. No other solid has a surface of its own, so the model can miss the growth of an oxide that ends a real window. The cycles ended sooner only where they repeated exactly, or were very slow to integrate. Any others are marked as still changing if their deposit varied by over 5% plus 0.005 atoms a nm² in the last 30, unless they swing. A swing's mean can depend on the time steps. Bare foreign adatoms that are under 1e-20 a site name no solid, unless the face also holds islands of them, or bare carbon chains.", "crowding": "A fragment's binding weakens as in DFT's layers of it, or of one with the same two or more atoms other than H, and steeply beyond the densest, which a small cell can make too sharp for a large ligand. Any other, and NH3, is raised by the layer's spreading pressure times its van der Waals footprint, and if it's volatile by at most its binding. Any attraction in DFT's layers is left out, unless single atoms gather into islands. A gas with a calculated vapour pressure counts as volatile above 1e-4 Pa, a sharp switch that can itself start or stop the growth. Only this cycle's own layers lend their curves, so another cycle on this face may crowd the same fragment differently. A molecule that may lie on top of the layer takes almost no room, so one that evaporates slowly can pile up past a layer. A metal complex's saddle is raised as its reactants are, and any other by the mean of its two sides. There are no hydrogen bonds between unlike species, so NH3 and H2O are hindered too much. In 5678 of our rev-vdW-DF2 calculations of a fragment or a saddle in a layer of another, made after this rule was chosen, the mean rise was 0.52 eV, and 0.80 eV by this rule, whose mean error was 0.50 eV (77% of the rises' mean size). 40% of those layers were of O, CO, Cl or F, and 75% on pure metals. A full layer can jam, since a step's products need their whole size in it, which can give a false lack of growth. Growth can be very sensitive to those sizes: making one residue 7% smaller cut one cycle's a hundredfold, and giving fragments that differ only in H their own sizes, in place of one, moved some onsets by over 200 K, in several functionals alike. The model also assumes that H crowds only H, that bare metal atoms crowd only each other, that a co-reactant's own O, N, halogen, Si, B, Al or Zn species crowd only each other (but for O beside a halide or oxide precursor), and that all the rest crowd each other. In DFT's layers those groups do crowd each other. The assumption stands in for a real layer's defects and for reactions on top of it, so the groups' amounts can add up to more than a real face holds. One further run has a single group."}, "checks_against_measurements": ["This model missed our pass mark against published processes (70% of each outcome right, and temperatures within 50 K, better than guessing their median and 75% in order). So did an earlier version, whose cases guided its changes. It ran at its own doses, on flat faces, and is fitted to no case, but wasn't built blind to any. Growth counted, self-limited or not, at any temperature that the paper tried, unless one foreign solid stayed favoured. The figures are rev-vdW-DF2's. Its new cases are too few for a pass. Of 6 processes that grew the metal, it grew it in 3, but all of those are just old cases with one more dose. In 6 that grew an oxide or a nitride, it grew no metal, but nothing else either. For 7 precursors, its temperatures of decomposition were a mean 219 K from the published ones (42% of the absolute temperature; +162 K with its sign), or 120 K (23%; +40 K) if their carbon can become graphite, against 85 K for guessing their median. Many of the published ones are only upper bounds, and one is disputed. On the old cases, which are no test of the changes, it grew the metal in 19 of the 24 that did (RPBE in 4, and rev-vdW-DF2 in 2 if every adsorbate crowds every other), and wrongly in 3 of the 11 that didn't. It was off by 78 K (16%; +58 K) in 18 lowest reported temperatures of growth, against 47 K for guessing, and by 267 K (50%; +255 K) in 8 of decomposition, or 126 K (24%; +37 K) with graphite, against 86 K. Temperatures outside 50 to 650 °C count as those ends, and without graphite 9 of the 15 precursors didn't decompose below 650 °C. Most of the processes that grew the metal burn the ligands of Ru, Rh or Ir, and none confirms the model's growth from a chloride, or of a silicide or an aluminide.", "Against the tabulated enthalpies of 26 whole reactions of 12 precursors (halides, carbonyls and RuO₄), for each molecule of precursor, the mean absolute error was 1.57 eV (47% of the mean size) in rev-vdW-DF2, 1.59 (47%) in r²SCAN+rVV10, 1.94 (57%) in optB88-vdW and 1.76 (52%) in RPBE. Every one was too far uphill in every method, so the methods' spread doesn't show this error. VASP repeated three of them in all but RPBE, and was a further 0.05 to 0.36 eV uphill (2% to 13% of the error). In rev-vdW-DF2, 93 differences between them of over 0.3 eV (5.1 on average) were 15% off, and 95% had the right sign. So rev-vdW-DF2 missed our pass mark (0.5 eV and 15%). For 3 that burn two precursors' ligands, the mean absolute error was 5.53 eV (8.9% of the mean size) in rev-vdW-DF2, 4.46 (7.1%) in r²SCAN+rVV10, 5.67 (9.1%) in optB88-vdW and 4.88 (7.8%) in RPBE. So rev-vdW-DF2 missed our pass mark (the same).", "Against 15 barriers of small molecules on Ru, Rh, Ir and NiAl, derived from measurements (three are those of functionals that match molecular beams, one of them RPBE), the mean absolute error was 0.41 eV (46% of the mean size) in rev-vdW-DF2, 0.50 (55%) in r²SCAN+rVV10, 0.35 (39%) in optB88-vdW and 0.16 (18%) in RPBE. On average rev-vdW-DF2 put the 7 from the gas 0.56 eV (77%) too low, the 5 splittings on the surface 0.29 eV (31%) too low and the 3 recombinations 0.28 eV (22%) too high. In rev-vdW-DF2, 29 differences between them of over 0.2 eV (0.87 on average) were 58% off, and 86% had the right sign. So rev-vdW-DF2 missed our pass mark (0.2 eV and 25%, with differences under 50% off and 85% right in sign). RPBE met it. Trends between faces are barely tested. No measured case had a halogen, a precursor or a large ligand, or was on Mo or a silicide.", "Against 9 binding energies of H, O and small molecules on Ru, Rh and Ir, derived from measurements, the mean absolute error was 0.33 eV (29% of the mean size) in rev-vdW-DF2, 0.49 (43%) in r²SCAN+rVV10, 0.33 (29%) in optB88-vdW and 0.29 (25%) in RPBE. In rev-vdW-DF2, all of them were too strong. RPBE's error is mostly that of NH₃ and two alkanes, which it binds too weakly or not at all. In rev-vdW-DF2, 7 differences between them of over 0.2 eV (0.61 on average) were 25% off, and 100% had the right sign. So rev-vdW-DF2 missed our pass mark (0.2 eV and 25%, with differences under 50% off and 85% right in sign). Trends between faces are barely tested. No measured case had a halogen, a precursor or a large ligand, or was on Mo or a compound."], "this_network": {"fragments": 66, "steps": {"with a saddle": 104, "with no saddle on their lowest proposed path": 4, "with an estimated top": 9, "dropped, since a fragment of theirs falls apart by itself": 9, "left out for want of a value": 2}, "layers": 13, "left_out": ["MoCl* + H* → Mo* + HCl*", "ZnCl* + H* → Zn* + HCl*"]}, "how_steps_are_given": "Each functional's list is the reaction energy and the barrier (electronic, in eV), and log10 of the rate constant per second at 200, 300 and 400 °C. All are for the bare face, and count from reactants that lie apart, so crowding changes them. A rate is the constant times each reactant's coverage, and a landing's is for one site at its dose's pressure. The bonds and the prefactor are rev-vdW-DF2's, and the prefactor goes with the electronic barrier at 300 °C. The lists of fastest steps rank only scissions, chosen transfers and desorption, and not additions or most other reverse steps, which may be faster.", "cycle": {"simulation": "rev-vdW-DF2's at 400 °C", "outcome": "no growth of Mo, with solid C favoured", "route": "A closed route for one unit of film, which doesn't run at any useful rate. It's pieced together from the commonest steps in any of that simulation's cycles, with a preference for taking up a co-reactant and for ordinary by-products.", "net": {"reaction": "3 Zn(C2H5)2(g) + MoOCl3(g) → Mo(s) + 3 Zn(C2H5)Cl(g) + 5/2 C2H4(g) + CO(g) + 5/2 H2(g)", "electronic energy, and free energy at 200, 300 and 400 °C with each gas at 1 bar, in eV": {"rev-vdW-DF2": [1.59, -2.07, -2.71, -3.34], "r²SCAN+rVV10": [2.03, -1.64, -2.27, -2.9], "optB88-vdW": [1.64, -2.03, -2.66, -3.29], "RPBE": [1.54, -2.12, -2.75, -3.38]}, "agreement": "The functionals agree on the sign at 300 °C, where they differ by up to 0.48 eV, or 18% of its mean size.", "by_other_methods": {"about": "Enthalpy at 298 K, partly from measurement. The gases and the solid's free atoms are in each method, in Gaussians, with rev-vdW-DF2's vibrations. The atoms condense by their elements' measured enthalpies of sublimation (CRC Handbook, 2000), and a compound forms from its elements in rev-vdW-DF2. It has no spin–orbit coupling, whose lowering of a heavy atom would put deposition further downhill. No rate or simulation uses it. Against the tabulated enthalpies of 12 reductions of gaseous halides and oxides by H₂, the mean absolute error was 0.46 eV (20% of the mean size) in ωB97M-V, 0.55 (23%) in ωB97M(2) and 0.35 (15%) in CCSD(T). So ωB97M-V missed our pass mark (0.5 eV and 15%). On the 26 reactions by which the slabs' methods were checked, the mean absolute error was 0.72 eV (21% of the mean size) in ωB97M-V, 0.85 (25%) in ωB97M(2) and 0.32 (9.4%) in CCSD(T). On the 3 that burn ligands, the mean absolute error was 1.68 eV (2.7% of the mean size) in ωB97M-V, 1.68 (2.7%) in ωB97M(2) and 0.32 (2.1%) in CCSD(T) (on the 1 that gave a value). No scored case had Rh or Ir.", "enthalpy_at_25_°C_eV": {"CCSD(T)": -0.34, "ωB97M-V": -0.57, "ωB97M(2)": 0.12}}}, "doses": [{"dose": "MoOCl3", "sum": "MoOCl3(g) → Mo(s) + 3 Cl* + O*", "steps": [{"step": "MoOCl3(g) → MoOCl3*", "rev-vdW-DF2": [-5.36, 0.0, 3.7, 3.7, 3.7], "r²SCAN+rVV10": [-5.81, 0.0, 3.7, 3.7, 3.7], "optB88-vdW": [-5.28, 0.0, 3.7, 3.7, 3.7], "RPBE": [-3.18, 0.0, 3.7, 3.7, 3.7]}, {"step": "MoOCl3* → MoOCl2* + Cl*, with no saddle by assumption", "note": "Many starts of MoOCl3* fell apart as they relaxed on the learned potential PET-MAD, so the simulation lets it split and rejoin with no saddle, beside any path that has one. DFT didn't test that.", "reaction_energy_eV": {"rev-vdW-DF2": -0.36, "r²SCAN+rVV10": -0.29, "optB88-vdW": -0.4, "RPBE": -0.56}}, {"step": "MoOCl2* → MoCl2* + O*", "rev-vdW-DF2": [-0.74, 0.19, 10.3, 10.6, 10.9], "r²SCAN+rVV10": [-0.73, 0.15, 10.7, 11.0, 11.2], "optB88-vdW": [-0.75, 0.19, 10.3, 10.6, 10.9], "RPBE": [-0.85, 0.04, 11.9, 11.9, 12.0], "bonds_at_the_saddle": "Mo–O 2.53 Å", "log10_prefactor": 12.3}, {"step": "MoCl2* → MoCl* + Cl*", "rev-vdW-DF2": [0.04, 0.38, 8.8, 9.5, 10.0], "r²SCAN+rVV10": [-0.01, 0.35, 9.1, 9.8, 10.2], "optB88-vdW": [0.06, 0.4, 8.6, 9.3, 9.9], "RPBE": [0.11, 0.49, 7.7, 8.6, 9.2], "bonds_at_the_saddle": "Mo–Cl 2.88 Å", "log10_prefactor": 12.8}, {"step": "MoCl* → Mo* + Cl*", "rev-vdW-DF2": [-0.3, 0.09, 11.7, 11.9, 12.0], "r²SCAN+rVV10": [-0.32, 0.08, 11.8, 12.0, 12.1], "optB88-vdW": [-0.28, 0.09, 11.7, 11.9, 12.0], "RPBE": [-0.19, 0.14, 11.2, 11.5, 11.6], "bonds_at_the_saddle": "Mo–Cl 2.72 Å", "log10_prefactor": 12.7}, {"step": "Mo* → Mo(s)", "reaction_energy_eV": {"rev-vdW-DF2": -1.12, "r²SCAN+rVV10": -1.18, "optB88-vdW": -1.03, "RPBE": -0.99}}]}, {"dose": "Zn(C2H5)2", "sum": "3 Zn(C2H5)2(g) + 3 Cl* + O* → 3 Zn(C2H5)Cl(g) + 5/2 C2H4(g) + CO(g) + 5/2 H2(g)", "steps": [{"step": "Zn(C2H5)2(g) → Zn(C2H5)2*", "times": "3", "rev-vdW-DF2": [-1.69, 0.0, 4.9, 4.8, 4.8], "r²SCAN+rVV10": [-2.01, 0.0, 4.9, 4.8, 4.8], "optB88-vdW": [-1.71, 0.0, 4.9, 4.8, 4.8], "RPBE": [-0.44, 0.0, 4.9, 4.8, 4.5]}, {"step": "Zn(C2H5)2* → Zn(C2H5)* + C2H5*", "times": "3", "rev-vdW-DF2": [-0.85, 0.04, 12.4, 12.4, 12.4], "r²SCAN+rVV10": [-0.85, 0.09, 11.8, 12.0, 12.1], "optB88-vdW": [-0.76, 0.01, 12.6, 12.6, 12.6], "RPBE": [-0.85, 0.0, 13.0, 13.1, 13.1], "bonds_at_the_saddle": "Zn–C 2.63 Å", "log10_prefactor": 12.7}, {"step": "Zn(C2H5)* + Cl* → Zn(C2H5)Cl(g)", "times": "3", "note": "No minimum was found for Zn(C2H5)Cl*, whose pieces stand for it.", "rev-vdW-DF2": [2.59, 2.59, -10.6, -5.9, -2.7], "r²SCAN+rVV10": [2.86, 2.86, -13.4, -8.3, -4.7], "optB88-vdW": [2.61, 2.61, -10.8, -6.1, -2.8], "RPBE": [1.62, 1.62, -0.2, 2.6, 4.6], "log10_prefactor": 16.9}, {"step": "C2H5* → C2H4* + H*", "times": "3", "rev-vdW-DF2": [-0.55, 0.3, 10.9, 11.3, 11.5], "r²SCAN+rVV10": [-0.61, 0.33, 10.5, 11.0, 11.3], "optB88-vdW": [-0.51, 0.34, 10.5, 10.9, 11.3], "RPBE": [-0.42, 0.35, 10.3, 10.8, 11.1], "bonds_at_the_saddle": "C–H 1.54 Å", "log10_prefactor": 13.9}, {"step": "C2H4* → CH2CH* + H*", "times": "1/2", "rev-vdW-DF2": [-0.47, 0.44, 9.8, 10.4, 10.9], "r²SCAN+rVV10": [-0.52, 0.47, 9.5, 10.2, 10.7], "optB88-vdW": [-0.44, 0.47, 9.4, 10.1, 10.6], "RPBE": [-0.41, 0.47, 9.4, 10.1, 10.6], "bonds_at_the_saddle": "C–H 1.61 Å", "log10_prefactor": 14.3}, {"step": "C2H4* → C2H4(g)", "times": "5/2", "rev-vdW-DF2": [1.79, 1.79, -2.3, 1.1, 3.4], "r²SCAN+rVV10": [2.04, 2.04, -4.9, -1.0, 1.6], "optB88-vdW": [1.66, 1.66, -0.9, 2.2, 4.4], "RPBE": [0.95, 0.95, 6.7, 8.5, 9.7], "log10_prefactor": 16.9}, {"step": "CH2CH* → C2H2* + H*", "times": "1/2", "rev-vdW-DF2": [-1.13, 0.05, 12.3, 12.3, 12.4], "r²SCAN+rVV10": [-1.24, 0.03, 12.5, 12.5, 12.5], "optB88-vdW": [-1.1, 0.06, 12.1, 12.2, 12.3], "RPBE": [-1.1, 0.05, 12.3, 12.3, 12.4], "bonds_at_the_saddle": "C–H 1.18 Å", "log10_prefactor": 12.8}, {"step": "C2H2* → CHC* + H*", "times": "1/2", "rev-vdW-DF2": [-0.03, 1.07, 3.5, 5.3, 6.5], "r²SCAN+rVV10": [-0.08, 1.12, 3.0, 4.8, 6.1], "optB88-vdW": [-0.01, 1.1, 3.2, 5.0, 6.3], "RPBE": [0.01, 1.12, 3.0, 4.9, 6.2], "bonds_at_the_saddle": "C–H 1.69 Å", "log10_prefactor": 14.7}, {"step": "CHC* → C2* + H*", "times": "1/2", "rev-vdW-DF2": [-0.15, 1.0, 3.8, 5.5, 6.6], "r²SCAN+rVV10": [-0.21, 1.02, 3.6, 5.3, 6.5], "optB88-vdW": [-0.14, 1.05, 3.3, 5.1, 6.3], "RPBE": [-0.1, 1.05, 3.3, 5.0, 6.3], "bonds_at_the_saddle": "C–H 1.39 Å", "log10_prefactor": 14.3}, {"step": "C2* → 2 C*", "times": "1/2", "rev-vdW-DF2": [0.13, 1.78, -5.2, -2.0, 0.3], "r²SCAN+rVV10": [0.1, 1.82, -5.6, -2.3, 0.1], "optB88-vdW": [0.21, 1.78, -5.1, -1.9, 0.4], "RPBE": [0.35, 1.74, -4.7, -1.5, 0.7], "bonds_at_the_saddle": "C–C 2.06 Å", "log10_prefactor": 13.7}, {"step": "C* + O* → CO*", "rev-vdW-DF2": [1.73, 2.56, -13.8, -9.0, -5.7], "r²SCAN+rVV10": [1.88, 2.79, -16.1, -11.0, -7.4], "optB88-vdW": [1.71, 2.54, -13.5, -8.8, -5.5], "RPBE": [1.4, 2.42, -12.3, -7.8, -4.7], "bonds_at_the_saddle": "C–O 1.88 Å", "log10_prefactor": 13.5}, {"step": "CO* → CO(g)", "rev-vdW-DF2": [1.97, 1.97, -4.7, -1.1, 1.4], "r²SCAN+rVV10": [2.17, 2.17, -6.7, -2.8, -0.1], "optB88-vdW": [1.91, 1.91, -4.0, -0.5, 1.8], "RPBE": [1.45, 1.45, 0.9, 3.5, 5.3], "log10_prefactor": 16.2}, {"step": "2 H* → H2*, with no saddle by assumption", "times": "5/2", "note": "Many starts of H2* fell apart as they relaxed on the learned potential PET-MAD, so the simulation lets it split and rejoin with no saddle, beside any path that has one. DFT didn't test that.", "reaction_energy_eV": {"rev-vdW-DF2": 1.01, "r²SCAN+rVV10": 1.13, "optB88-vdW": 0.99, "RPBE": 0.95}}, {"step": "H2* → H2(g)", "times": "5/2", "rev-vdW-DF2": [0.4, 0.4, 10.5, 11.1, 11.6], "r²SCAN+rVV10": [0.49, 0.49, 9.5, 10.3, 10.9], "optB88-vdW": [0.35, 0.35, 11.0, 11.6, 11.9], "RPBE": [0.21, 0.21, 12.6, 12.8, 13.0], "log10_prefactor": 14.7}]}]}, "competing_reactions": {"fastest_steps_of_each_reactant_and_ligand": {"MoOCl3*": [{"step": "MoOCl3* → MoOCl2* + Cl*, with no saddle by assumption", "values": "as above"}, {"step": "MoOCl3* → MoOCl2* + Cl*", "rev-vdW-DF2": [-0.36, 0.2, 10.3, 10.6, 10.9], "r²SCAN+rVV10": [-0.29, 0.24, 9.9, 10.3, 10.6], "optB88-vdW": [-0.4, 0.18, 10.5, 10.9, 11.1], "RPBE": [-0.56, 0.17, 10.6, 10.9, 11.1], "bonds_at_the_saddle": "Mo–Cl 3.12 Å", "log10_prefactor": 12.4}, {"step": "MoOCl3* → MoCl3* + O*", "note": "In DFT further bonds parted beyond its top.", "rev-vdW-DF2": [0.12, 0.57, 6.6, 7.6, 8.4], "r²SCAN+rVV10": [0.18, 0.62, 6.0, 7.2, 8.0], "optB88-vdW": [0.08, 0.53, 7.0, 8.0, 8.7], "RPBE": [-0.21, 0.46, 7.8, 8.6, 9.2], "bonds_at_the_saddle": "Mo–O 2.72 Å", "log10_prefactor": 12.6}, {"step": "MoOCl3* → MoOCl3(g)", "rev-vdW-DF2": [5.36, 5.36, -37.1, -27.3, -20.4], "r²SCAN+rVV10": [5.81, 5.81, -41.9, -31.3, -23.8], "optB88-vdW": [5.28, 5.28, -36.2, -26.6, -19.8], "RPBE": [3.18, 3.18, -13.8, -8.1, -4.1], "log10_prefactor": 19.8}], "Zn(C2H5)2*": [{"step": "Zn(C2H5)2* → Zn(C2H5)* + C2H5*", "values": "as above"}, {"step": "Zn(C2H5)2* → Zn(C2H5)2(g)", "rev-vdW-DF2": [1.69, 1.69, -1.0, 2.0, 4.2], "r²SCAN+rVV10": [2.01, 2.01, -4.5, -0.8, 1.7], "optB88-vdW": [1.71, 1.71, -1.2, 1.9, 4.0], "RPBE": [0.44, 0.44, 12.2, 13.0, 13.1], "log10_prefactor": 16.9}], "C2H5*": [{"step": "C2H5* → C2H4* + H*", "values": "as above"}, {"step": "C2H5* → CH3CH* + H*", "rev-vdW-DF2": [-0.35, 0.59, 8.4, 9.3, 9.9], "r²SCAN+rVV10": [-0.38, 0.63, 7.9, 8.9, 9.6], "optB88-vdW": [-0.32, 0.63, 8.0, 8.9, 9.6], "RPBE": [-0.28, 0.63, 8.0, 9.0, 9.6], "bonds_at_the_saddle": "C–H 1.62 Å", "log10_prefactor": 14.5}, {"step": "C2H5* → CH2* + CH3*", "rev-vdW-DF2": [-0.38, 1.25, 1.6, 3.8, 5.4], "r²SCAN+rVV10": [-0.49, 1.35, 0.5, 2.9, 4.6], "optB88-vdW": [-0.35, 1.22, 1.9, 4.1, 5.6], "RPBE": [-0.28, 1.26, 1.4, 3.7, 5.3], "bonds_at_the_saddle": "C–C 2.16 Å", "log10_prefactor": 14.8}]}, "the_precursor_alone": {"about": "One dose and purge of the precursor on the clean face at 400 °C, in rev-vdW-DF2's simulation.", "gases_given_off_less_taken_up_per_nm2": {"MoOCl3(g)": -42000, "MoCl4(g)": 21000, "MoO2Cl2(g)": 21000, "MoOCl4(g)": 1.0, "MoOCl2(g)": 0.3, "MoCl3(g)": 0.089}, "left_on_each_nm2": {"O*": 8.6, "Cl*": 4.0}, "doubt": "For its gases to leave at 400 °C, the model's crowding has to weaken their binding: MoCl4's by at least 3.1 eV, MoO2Cl2's by at least 2.4 eV, MoOCl4's by at least 3.6 eV and MoOCl2's by at least 2.4 eV. On a real face they may stay, or react in another way.", "one_of_its_routes": "MoOCl3(g) → 1/2 MoCl4(g) + 1/2 MoO2Cl2(g)", "steps": [{"step": "MoOCl3(g) → MoOCl3*", "values": "as above"}, {"step": "MoOCl3* → MoOCl2* + Cl*, with no saddle by assumption", "times": "1/2", "values": "as above"}, {"step": "MoOCl3* + Cl* → MoOCl4*", "times": "1/2", "rev-vdW-DF2": [1.06, 1.06, 1.4, 3.3, 4.7], "r²SCAN+rVV10": [1.11, 1.11, 0.9, 3.0, 4.4], "optB88-vdW": [1.06, 1.06, 1.3, 3.3, 4.7], "RPBE": [0.89, 0.89, 3.2, 4.9, 6.0], "bonds_at_the_saddle": "Mo–Cl 2.58 Å", "log10_prefactor": 12.7}, {"step": "MoOCl4* → MoCl4* + O*", "times": "1/2", "note": "In DFT further bonds parted beyond its top.", "rev-vdW-DF2": [-1.16, 0.16, 10.8, 11.0, 11.2], "r²SCAN+rVV10": [-1.18, 0.18, 10.5, 10.8, 11.0], "optB88-vdW": [-1.22, 0.12, 11.1, 11.4, 11.5], "RPBE": [-1.12, 0.12, 11.1, 11.3, 11.5], "bonds_at_the_saddle": "Mo–O 2.56 Å", "log10_prefactor": 12.4}, {"step": "MoCl4* → MoCl4(g)", "times": "1/2", "rev-vdW-DF2": [5.74, 5.74, -42.1, -31.6, -24.3], "r²SCAN+rVV10": [5.91, 5.91, -43.9, -33.1, -25.5], "optB88-vdW": [5.64, 5.64, -41.0, -30.7, -23.5], "RPBE": [3.59, 3.59, -19.2, -12.7, -8.2], "log10_prefactor": 18.9}, {"step": "MoOCl2* + O* → MoO2Cl2*", "times": "1/2", "note": "In DFT further bonds parted beyond its top.", "rev-vdW-DF2": [0.33, 0.62, 5.9, 7.1, 7.9], "r²SCAN+rVV10": [0.31, 0.66, 5.4, 6.7, 7.5], "optB88-vdW": [0.39, 0.61, 6.0, 7.1, 7.9], "RPBE": [0.53, 0.61, 6.0, 7.1, 7.9], "bonds_at_the_saddle": "Mo–O 2.79 Å", "log10_prefactor": 12.5}, {"step": "MoO2Cl2* → MoO2Cl2(g)", "times": "1/2", "rev-vdW-DF2": [4.99, 4.99, -34.5, -25.3, -18.9], "r²SCAN+rVV10": [5.57, 5.57, -40.6, -30.4, -23.3], "optB88-vdW": [4.94, 4.94, -33.9, -24.9, -18.6], "RPBE": [2.88, 2.88, -12.0, -6.7, -3.1], "log10_prefactor": 18.6}]}, "by_thermodynamics": {"about": "Each reactant's most favourable overall reaction by itself or with the film, whatever its rate, among the calculated solids and this network's gases, by rev-vdW-DF2's free energy at 300 °C.", "MoOCl3": {"reaction": "Mo(s) + MoOCl3(g) → 3/2 MoCl2(s) + 1/2 MoO2(s)", "electronic energy, and free energy at 200, 300 and 400 °C with each gas at 1 bar, in eV": {"rev-vdW-DF2": [-2.56, -1.25, -0.99, -0.74], "r²SCAN+rVV10": [-2.8, -1.49, -1.23, -0.97], "optB88-vdW": [-2.76, -1.45, -1.2, -0.94], "RPBE": [-0.93, 0.38, 0.64, 0.9]}, "agreement": "The functionals disagree on the sign at 300 °C, where they differ by up to 1.87 eV, or 184% of its mean size."}, "Zn(C2H5)2": {"reaction": "8 Mo(s) + Zn(C2H5)2(g) → 4 Mo2C(s) + Zn(s) + 5 H2(g)", "electronic energy, and free energy at 200, 300 and 400 °C with each gas at 1 bar, in eV": {"rev-vdW-DF2": [-1.86, -4.88, -5.28, -5.71], "r²SCAN+rVV10": [-1.35, -4.37, -4.78, -5.2], "optB88-vdW": [-1.65, -4.67, -5.07, -5.5], "RPBE": [-0.22, -3.24, -3.64, -4.07]}, "agreement": "The functionals agree on the sign at 300 °C, where they differ by up to 1.64 eV, or 35% of its mean size."}}, "decomposition_in_the_gas": {"method": "Single points in Gaussian bases in our DFT code, on PBE0-D3(BJ) structures, for the single steps that a search with the learned potential OrbMol-v2 found likeliest. Saddles have transition-state theory's rates, and bonds that break without one a ceiling, from rejoining at every collision. The rates are for 10 Pa of the vapour in 100 Pa of N2, and are forward ones alone, so less is lost where the products rejoin. Surfaces, chains and routes of several steps aren't counted, and can be far faster. Against 5 measured rates of silanes' and aluminium alkyls' eliminations at high pressure, the rates were off by a mean factor of 18.1 in ωB97M-V, 19.8 in PBE0-D3(BJ) and 86.0 in r²SCAN-D4. As free-energy barriers, in ωB97M-V, 8 differences between them of over 0.2 eV (0.68 on average) were 29% off, and 100% had the right sign. So ωB97M-V missed our pass mark (tenfold, with differences under 50% off and 85% right in sign). No transition metal's rate was checked, nor the slowing at low pressure. These rates aren't in the simulation.", "MoOCl3": {"fastest_at_400_°C": "MoOCl3 → MoOCl2 + Cl", "doubts": ["Some of these results are doubtful; see the notes after them."], "log10 of a ceiling on the calculated channels' forward rate per second at 200, 300 and 400 °C": {"ωB97M-V": [-18.6, -13.0, -9.1], "PBE0-D3(BJ)": [-19.8, -13.9, -9.9], "r²SCAN-D4": [-22.2, -15.8, -11.4], "ωB97M(2)": [-19.8, -13.9, -9.8], "CCSD(T)": [-18.5, -12.8, -9.0]}, "notes_on_the_results": {"doubts": ["The splitting of Mo2O2Cl6 isn't counted as decomposition. In ωB97M-V, 31.3% of the formula units in 10 Pa are single MoOCl3 at 100 °C, and 100% at 400 °C. The total lacks their reactions with each other, and the oligomers' own channels."]}}, "Zn(C2H5)2": {"fastest_at_400_°C": "Zn(C2H5)2 → Zn(C2H5) + C2H5", "doubts": ["The total lacks Zn(C2H5)2 → Zn(CH3CH) + C2H6, which has no rate but may be faster."], "log10 of a ceiling on the calculated channels' forward rate per second at 200, 300 and 400 °C": {"ωB97M-V": [-8.5, -4.7, -1.7], "PBE0-D3(BJ)": [-8.0, -4.0, -0.7], "r²SCAN-D4": [-6.4, -2.9, 0.0], "ωB97M(2)": [-8.7, -5.0, -2.1], "CCSD(T)": [-8.4, -4.7, -2.1]}}}}, "simulated_growth": {"about": "Simulated every 25 °C. Growth is the metal's atoms a nm² in the last cycle, and counts from 0.15. It's unlimited, as in chemical vapour deposition, if it's over 30 or if a dose of the precursor by itself still deposits over a quarter as much after 200 to 1,900 s of it, on the shared steps, which lack any traps or routes that this cycle's add. That deposit may then still be changing, by tenfold or more. What one reactant deposits otherwise is named at about that share, and etching is a net loss of the metal. Such rates assume an endless supply of gas. Self-limited growth needn't be saturated, since the cycle may clear the residues that stop a reactant by itself. A window is where growth is self-limited, the metal's share of the deposit is within 9 at.% of the film's, the precursor doesn't go on depositing with its residues, and no foreign solid is named. One is named only if it's favoured at the end of every dose (in unlimited growth, of the precursor's), among the elements and the incomplete set of compounds, nearly all binary, that were calculated. The face also has to hold over one atom a nm² of each of its foreign elements, even if only in whole ligands, so a solid may be favoured within a window too. Of several, the one that gains most for each of its atoms is named, though another may be more stable. Where the cycles swing, and no solid passes that test in all of them, one that passes it in over half of them is named. Wherever growth passed those tests as self-limited, up to five cycles were also run with the precursor's dose 100 times as long, and likewise with that of any co-reactant with Al or Zn. The precursor's part of a deposit is its metal, and that co-reactant's is all the rest. Unless that part was then under 4.5 atoms a nm², or under 7.5 times the usual growth, whole runs followed with the dose 10 and 100 times as long, and one that swings gives its mean. A rise from one length to the next is steep if each usual dose's length adds over 0.15 atoms a nm², and over a quarter of the usual growth. Growth doesn't count as self-limited where that part passes 45 atoms a nm² (80 for the precursor on a metal, with a co-reactant of Si or B, or with one of Al or Zn where the precursor alone deposits under 0.15) with or after a steep rise, even if it then levels off. Where the hundredfold dose gave under 45, but over 13.5 and over 22.5 times the usual growth, a dose 1,000 times as long was run too, which counts only if its own rise is steep. All those runs start from the clean face, which a longer dose can poison sooner, so a rise can be missed. The amounts are given up to 400 °C, and not for the further runs. All four functionals put every checked deposition from a halide, a carbonyl or RuO4 too far uphill, by about half of its enthalpy's mean size, so a lack of growth, or etching, may be false even where they agree.", "doubt": "MoCl3 or MoCl4 or MoOCl2 or Zn leaves as fast as its vapour pressure in the model allows at 200 and 250 °C in r²SCAN+rVV10; 50 to 150 and 350 to 375 °C in optB88-vdW. That rate is an upper bound, and the pressure can be several powers of ten off, so any etching, onset or end of growth there is unsure. ", "rev-vdW-DF2": {"outcomes": {"50 to 650 °C": "no growth of Mo, with solid C favoured"}, "°C": [100, 150, 200, 250, 300, 350, 400], "Mo in a cycle": [0, 0, 0, 0, 0, 0, 0], "Mo from the precursor alone": [0, 0, 0.0059, 0.13, 0.14, 0.14, 0.18], "still_changing_in_the_last_cycle": "375 °C", "earlier_cycles_that_did_grow_where_the_last_doesn't,_if_ten_or_more": {"75 °C": 38, "350 °C": 11}, "at_400_°C_where_the_cycles_give_no_growth": {"left_on_each_nm2": {"C2*": 6.7, "C*": 0.85}}}, "r²SCAN+rVV10": {"outcomes": {"50 to 150 °C": "no growth of Mo, with solid C favoured", "175 °C": "the cycles deposit an excess of the co-reactant's metal, off the film's composition, with solid C favoured", "200 to 225 °C": "no growth of Mo, with solid C favoured", "250 °C": "growth, off the film's composition, with solid MoO2 favoured; the deposit rises steeply with a longer dose of Zn(C2H5)2, to several layers", "275 to 350 °C": "no growth of Mo, with solid MoO2 favoured", "375 to 650 °C": "no growth of Mo, with solid C favoured"}, "°C": [100, 150, 200, 250, 300, 350, 400], "Mo in a cycle": [0, 0, 0, 6.6, 0, 0, 0], "Zn in a cycle": [0, 0, -0.05, 14, 0, 0, 0], "Mo from the precursor alone": [0, 0, 0, 0, 0, 0, 0], "atoms a nm² in a cycle with longer doses of Zn(C2H5)2": {"250 °C, where a longer dose's amounts are still changing": {"times as long": [1, 10, 100], "Mo": [6.6, 6.5, 6.5], "Zn": [14, 140, 350]}}, "still_changing_in_the_last_cycle": "175 to 200 °C", "earlier_cycles_that_did_grow_where_the_last_doesn't,_if_ten_or_more": {"200 °C": 92, "400 °C": 14}, "where_the_layer_swings_from_cycle_to_cycle_so_that_the_last_ones'_mean_is_given": "250 and 375 °C", "at_150_°C_where_the_cycles_give_no_growth": {"left_on_each_nm2": {"Zn*": 14, "O*": 11, "H*": 7.0, "Zn(C2H5)2*": 2.2}, "most_limiting_step": "None was found within a few cycles, but making Zn* + Cl* → ZnCl* ten times faster both ways helps later. Over the last 20 of 200 more cycles the mean growth is 0.0015 with that haste, and 0.00043 without. No other step was followed so long."}}, "optB88-vdW": {"°C": [100, 150, 200, 250, 300, 350, 400], "Mo in a cycle": [0.0095, 0, 0, 0, 0, 0.12, 0], "Mo from the precursor alone": [0, 0.0054, 0.0056, 0.067, 0.069, 0.081, 0.076], "at_400_°C_where_the_cycles_give_no_growth": {"left_on_each_nm2": {"C2*": 6.6, "C*": 1.0, "Zn(C2H5)*": 0.2}}}, "RPBE": {"outcomes": {"50 to 125 °C": "self-limited growth, with solid Mo2C favoured", "150 to 225 °C": "self-limited growth, with solid C favoured", "250 to 650 °C": "no growth of Mo, with solid C favoured"}, "°C": [100, 150, 200, 250, 300, 350, 400], "Mo in a cycle": [8.0, 7.5, 3.4, 0, 0, 0, -0.024], "Mo from the precursor alone": [0, 0, 0, 0, 0, 0, -2.0], "still_changing_in_the_last_cycle": "225 °C", "where_the_layer_swings_from_cycle_to_cycle_so_that_the_last_ones'_mean_is_given": "300 °C"}, "rev-vdW-DF2, if every adsorbate crowds every other": {"50 to 350 °C": "no growth of Mo", "375 to 500 °C": "unlimited growth", "525 to 550 °C": "no growth of Mo", "575 °C": "self-limited growth, with solid MoC favoured", "600 to 650 °C": "self-limited growth"}, "rev-vdW-DF2, if a metal atom can join or leave the film with one halogen, as at a kink": {"50 °C": "no growth of Mo, with solid C favoured", "75 °C": "self-limited growth, off the film's composition, with solid C favoured", "100 to 650 °C": "no growth of Mo, with solid C favoured"}}, "one_simulated_cycle": {"about": "Cycle 100 of rev-vdW-DF2's simulation at 400 °C, on each nm². Only the largest amounts are given.", "doses": [{"dose": "MoOCl3", "gases_given_off_less_taken_up": {}, "left_after_its_purge": {"C2*": 6.7, "C*": 0.85}}, {"dose": "Zn(C2H5)2", "gases_given_off_less_taken_up": {"Zn(g)": 0.06, "C2H6(g)": 0.06, "C2H4(g)": 0.06, "Zn(C2H5)2(g)": -0.06}, "left_after_its_purge": {"C2*": 6.7, "C*": 0.85}}]}, "simulated_window_up_to_400_°C": {"rev-vdW-DF2": "none", "r²SCAN+rVV10": "none", "optB88-vdW": "none", "RPBE": "none", "agreement": "No functional has one.", "rev-vdW-DF2, if every adsorbate crowds every other": "none", "rev-vdW-DF2, if the steps whose tops weren't found have no barrier": "none", "rev-vdW-DF2, if a metal atom can join or leave the film with one halogen, as at a kink": "none", "self-limited growth, without the window's other conditions": {"rev-vdW-DF2": "none", "r²SCAN+rVV10": "none", "optB88-vdW": "none", "RPBE": "50 to 225 °C"}}}